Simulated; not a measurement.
{"formula": "Ba2Mg12Al5", "space_group": "R-3m", "property": "Bader charges", "method": {"name": "r²SCAN, with Bader's analysis of the density", "program": "our DFT code", "known_error": "In our tests on over 100 crystals, our DFT code's and VASP's mean charges of an element differed by 0.01 e in the median, and by about 0.3 e at most, in perchlorates, where our DFT code's match a calculation with all the electrons."}, "notes": ["Sites are numbered by element in the order of the structure's list, and are given only where an element's atoms differ by 0.05 e or more.", "A Bader charge is not an oxidation state: in a salt it's usually smaller, and in an alloy it also counts how the atoms share the space.", "Our own script averages the atoms' charges, and gives any maximum of the density on a bond between two like atoms of a non-metal or metalloid to those atoms.", "Electrons between the atoms, as in an electride, count as an atom's unless the density has a maximum there."], "values": {"mean_charges_e": {"Ba": 1.01, "Mg": 1.02, "Al": -2.86}, "charges_of_unlike_sites_e": {"Mg1": 1.09, "Mg2": 0.96, "Al1": -0.95, "Al2": -4.13}, "mean_basin_volumes_Å3": {"Ba": 30.4, "Mg": 12.9, "Al": 47.9}}, "structure": {"cell": {"a": 10.287, "c": 14.918}, "sites": [["Ba", "6c", 0, 0, 0.327], ["Mg", "18f", 0.2904, 0, 0], ["Mg", "18h", 0.1634, 0.8366, 0.1788], ["Al", "6c", 0, 0, 0.0911], ["Al", "9d", 0.5, 0, 0.5]], "relaxed_in": "r²SCAN", "starting_structure": "a calculated one from the Alexandria database"}, "ground_state": {"method": "r²SCAN", "program": "our DFT code", "energy_above_hull_meV_per_atom": 35, "magnetic_order": "none"}, "run_times": {"this_property": ["Our DFT code, r²SCAN single point with Bader charges (19 atoms, 200 k-points): 26 s on 16 vCPUs (AMD EPYC)."]}}